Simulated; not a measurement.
{"material": "amorphous SiO₂/largely crystalline HfO₂ with an oxide layer of 50% Gd and 50% La, at 10.9×10¹⁴ cations/cm²", "family": "thinner and thicker dipole layers between amorphous silica and largely crystalline hafnia", "design": {"dopant": "Gd", "codopant": "La", "share": 50, "cations": 12}, "added_cations_1e14_per_cm2": {"Gd": 5.44, "La": 5.44}, "method": "Learned potentials made this structure. NEP89 quenched the two films, and PET-MAD relaxed them, and then, with every mass set to 25 u, melted the middle of the stack at 5000 K, held it at 3200 K for 4.5 ps, cooled it to 1400 K in 9 ps and then to 100 K, and relaxed it. r²SCAN in VASP at 420 eV (PAW, Γ point, dipole correction) then relaxed it for up to 12 steps, towards 0.12 eV/Å. Atoms tagged 0 stayed where the potentials put them, and those tagged 2 moved as one body. A threshold shift is the vacuum step of a blank, which is the same stack with a layer of HfO₂, less this stack's. The learned potential is poor for open 4f shells, so it melted Y in place of Gd, and only the DFT relaxation tells the two apart. There Gd is trivalent, with its 4f electrons held in the core, so their levels are left out of the gap. Our DFT code has no PAW file of Eu, Gd or Yb with 4f in the core, so VASP calculated these cells. The undoped ones are our DFT code's. The blank's layer has as many cations as this one. What HSE06 adds to the blank is taken from a blank with eight. No cell was tested for whether bonds still join the silica to the hafnia.", "check_against_measurements": "At this dose the method failed its check. With La, Al and Y, mean shifts from the blank were 0.37 V off, where predicting no shift gives 0.29, though the three came out in the measured order. From the stack with no layer, which wasn't the check's zero, they were 0.20 V off. The measured values were interpolated or scaled from other doses, and the other elements and quantities are unchecked at this one. Measured with Gd alone, in other stacks: about −0.35 V from a cap of unknown dose, though +0.11 V without the gate's silicon overlayer (Caraveo-Frescas et al., Applied Physics Letters, 2012). Measured with La alone, in other stacks: −55 mV for each 10¹⁴/cm² (Suarez-Segovia et al., IEEE Electron Device Letters), and −0.35 V from a cap of unknown dose (Sato et al., VLSI Symposium 2008).", "limits": "There is no silicon channel, gate metal or fixed charge, and the layer was put at the interface by hand. The potentials have no explicit long-range electrostatics. PET-MAD's energies favour large dipoles more than r²SCAN's do, so it probably exaggerates differences between layers. The slab's free faces can set its gap. The melt's height is fixed by an assumed volume for each oxide, which the added thickness mostly repeats.", "note": "This is one small glass. Its step scatters from glass to glass by 0.6 to 1.2 V, depending on the layer, so only the mean of many is a prediction. A state's shares are of its weight inside VASP's PAW spheres, and another division would give other shares.", "zero_of_the_shifts": "The blank only adds HfO₂ to HfO₂, which should shift nothing, yet its vacuum step lies 0.41 ± 0.05 V from that of the stack with no layer, for an unknown cause. So the zero of these shifts is unsure by about that much, and those from the blank were mostly more negative than the measured ones.", "threshold_shift_of_all_cells_V": {"mean": -0.717, "standard_error": 0.077, "cells": 127, "mean_from_the_stack_with_no_layer": -0.307}, "r2SCAN": {"vacuum_step_hafnia_less_silica_eV": -1.164, "slab_gap_eV": 4.191, "highest_filled_state_shares": {"O": 0.89, "Si": 0.0, "Hf": 0.01, "La": 0.07, "Gd": 0.03}, "lowest_empty_state_shares": {"O": 0.16, "Si": 0.0, "Hf": 0.7, "La": 0.02, "Gd": 0.12}, "threshold_shift_V": -0.696, "largest_force_left_eV_per_angstrom": 0.309, "dopants": {"Gd": {"effective_coordination_number": 5.5, "oxygen_bond_angstrom": 2.303, "share_of_its_oxygens_on_Si": 0.31, "share_of_its_oxygens_on_Hf": 0.55}, "La": {"effective_coordination_number": 4.64, "oxygen_bond_angstrom": 2.371, "share_of_its_oxygens_on_Si": 0.15, "share_of_its_oxygens_on_Hf": 0.55}}, "Si_O_Si_bridges": 43, "oxygens_on_one_Si": 10, "O_O_bonds": 0}, "structure_from_the_learned_potentials": {"cell_angstrom": [10.5, 10.5, 31.0], "elements": "O Si O O O O Si O O O Si O O Si O O Si Si Si O O Si O O O Si Si O Si O O O Si O O Si Si O O Si O Si O Si O O O O Si Si O O Si O O Si O O Si O O O O O O O Si O O O Si O O O Hf O O O O O Hf O O Hf O O Hf O O O Hf O O O Hf O O O Hf O Hf O O O O O O O O O O O Hf O O Hf Hf Hf O O Hf O O Hf Hf Hf Hf Hf Hf Hf O O O Hf Hf Hf O O O O O O Hf O O O La Gd O Gd O O O O O O Gd O Gd La O La O O Gd O La Gd O La O La O O", "tags": "010010001011001101110100101100110100100110001000000100100001011101101111112212221112112212212112212111222112122222112122222121222111111121111212111111111111111111111111111111", "positions_angstrom": [[7.891, 5.193, 6.482], [9.297, 2.013, 10.784], [6.822, 0.282, 8.212], [1.609, 0.13, 8.163], [2.055, 1.472, 10.357], [0.536, 1.276, 6.041], [8.693, 3.921, 7.147], [8.406, 7.182, 8.184], [3.562, 9.286, 12.126], [0.491, 7.145, 8.076], [8.71, 4.798, 10.192], [7.855, 1.87, 10.023], [2.058, 3.404, 5.533], [9.74, 7.282, 9.122], [9.823, 6.004, 10.144], [7.032, 8.91, 10.097], [4.563, 2.6, 8.421], [2.423, 8.309, 11.502], [3.064, 6.485, 16.377], [7.284, 5.281, 10.679], [5.439, 8.671, 7.916], [9.962, 8.492, 11.698], [3.94, 5.146, 5.394], [1.858, 6.798, 5.803], [2.347, 5.365, 9.921], [4.308, 0.776, 6.092], [5.939, 5.926, 11.418], [0.988, 9.11, 11.825], [6.03, 9.64, 9.066], [7.02, 7.79, 6.01], [6.056, 9.947, 12.384], [4.133, 1.35, 12.047], [7.302, 1.797, 8.478], [9.759, 8.549, 10.075], [4.41, 7.724, 5.648], [0.564, 7.515, 6.48], [7.065, 8.827, 11.71], [9.622, 7.086, 5.852], [4.414, 2.258, 5.344], [3.157, 2.347, 11.165], [9.487, 1.324, 12.181], [1.221, 1.483, 8.965], [6.127, 2.892, 8.519], [3.434, 6.524, 6.13], [5.512, 5.004, 12.646], [3.928, 3.719, 7.466], [5.436, 10.142, 5.735], [4.317, 1.161, 7.684], [8.194, 6.815, 6.603], [3.628, 3.622, 5.878], [8.135, 2.38, 7.194], [2.304, 6.962, 12.396], [0.884, 2.815, 6.462], [3.536, 6.479, 7.74], [10.211, 1.55, 9.51], [1.424, 10.497, 6.541], [8.848, 4.271, 8.707], [2.868, 0.084, 5.804], [5.616, 8.594, 6.299], [0.3, 2.558, 15.474], [0.703, 9.109, 6.222], [6.502, 7.36, 12.111], [2.434, 3.356, 12.219], [4.895, 10.297, 10.034], [10.112, 3.799, 6.373], [4.059, 2.886, 9.934], [3.401, 6.448, 9.404], [1.507, 2.741, 7.978], [4.862, 6.261, 10.214], [8.563, 9.184, 12.27], [4.646, 10.376, 11.637], [2.82, 7.927, 9.97], [10.316, 6.963, 16.314], [1.031, 1.104, 19.787], [10.196, 0.702, 24.127], [8.449, 10.086, 23.84], [5.895, 8.835, 21.46], [6.697, 9.764, 25.652], [8.447, 7.362, 23.648], [8.444, 2.113, 23.641], [2.956, 4.646, 19.222], [7.837, 2.983, 14.67], [8.574, 5.828, 19.425], [4.946, 8.617, 25.229], [9.989, 3.279, 21.122], [10.018, 7.075, 12.446], [1.445, 8.618, 25.233], [1.445, 4.84, 23.843], [4.626, 7.071, 19.571], [4.945, 10.087, 23.837], [8.445, 3.364, 25.227], [8.283, 2.015, 19.108], [8.446, 4.838, 23.84], [10.193, 8.228, 18.555], [8.649, 4.938, 21.203], [3.197, 2.071, 25.596], [3.2, 7.323, 25.605], [7.343, 3.4, 21.046], [6.696, 5.951, 24.131], [4.414, 10.017, 19.512], [0.427, 9.635, 19.842], [10.37, 8.515, 21.436], [4.943, 4.839, 23.841], [6.692, 7.323, 25.6], [6.695, 2.072, 25.594], [2.133, 8.438, 20.191], [6.11, 1.723, 17.684], [4.942, 7.364, 23.645], [10.142, 5.966, 22.075], [4.943, 2.113, 23.64], [10.192, 2.07, 25.599], [1.445, 10.088, 23.84], [3.195, 0.702, 24.125], [1.442, 7.366, 23.65], [6.924, 5.488, 16.128], [8.603, 1.681, 21.137], [8.447, 8.616, 25.231], [0.414, 8.982, 16.69], [3.194, 9.764, 25.653], [1.442, 2.115, 23.643], [4.944, 3.364, 25.226], [10.197, 9.763, 25.656], [10.193, 7.321, 25.609], [1.327, 7.046, 21.47], [10.195, 5.954, 24.134], [1.412, 2.124, 21.493], [1.444, 3.366, 25.229], [6.697, 0.701, 24.125], [3.194, 5.954, 24.133], [4.904, 0.278, 21.275], [6.879, 8.412, 17.618], [4.368, 9.708, 16.861], [6.933, 0.622, 21.954], [10.43, 6.191, 18.273], [5.096, 7.047, 21.499], [6.339, 2.934, 19.26], [6.695, 4.512, 25.654], [6.838, 6.096, 21.869], [10.227, 0.812, 22.048], [2.524, 3.58, 20.811], [3.219, 6.328, 21.97], [10.195, 4.511, 25.656], [3.587, 8.609, 18.472], [3.194, 4.512, 25.656], [2.354, 3.259, 18.031], [9.788, 0.14, 17.173], [5.864, 8.724, 15.547], [1.1, 5.185, 11.62], [0.679, 5.065, 13.893], [0.925, 7.295, 14.155], [0.115, 9.341, 14.772], [9.509, 3.686, 11.1], [1.148, 5.752, 19.882], [4.482, 7.062, 16.968], [3.254, 5.272, 15.348], [2.208, 6.121, 17.746], [2.106, 3.476, 14.561], [1.856, 9.692, 17.944], [6.409, 6.357, 18.051], [3.877, 1.372, 17.363], [9.892, 4.471, 17.457], [9.124, 0.879, 14.447], [3.072, 0.784, 21.979], [5.069, 4.467, 18.825], [8.174, 8.936, 21.782], [2.316, 7.827, 15.802], [5.693, 3.958, 14.723], [7.675, 10.494, 17.872], [5.056, 1.935, 20.238], [9.182, 4.674, 15.261], [3.922, 2.476, 15.348], [0.09, 2.338, 17.888], [8.797, 10.193, 20.091], [7.348, 10.328, 15.643]]}, "structure_after_r2SCAN": {"cell_angstrom": [10.5, 10.5, 31.0], "elements": "O Si O O O O Si O O O Si O O Si O O Si Si Si O O Si O O O Si Si O Si O O O Si O O Si Si O O Si O Si O Si O O O O Si Si O O Si O O Si O O Si O O O O O O O Si O O O Si O O O Hf O O O O O Hf O O Hf O O Hf O O O Hf O O O Hf O O O Hf O Hf O O O O O O O O O O O Hf O O Hf Hf Hf O O Hf O O Hf Hf Hf Hf Hf Hf Hf O O O Hf Hf Hf O O O O O O Hf O O O La Gd O Gd O O O O O O Gd O Gd La O La O O Gd O La Gd O La O La O O", "tags": "010010001011001101110100101100110100100110001000000100100001011101101111112212221112112212212112212111222112122222112122222121222111111121111212111111111111111111111111111111", "positions_angstrom": [[7.891, 5.193, 6.482], [9.302, 1.991, 10.745], [6.822, 0.282, 8.212], [1.609, 0.13, 8.163], [2.046, 1.441, 10.359], [0.536, 1.276, 6.041], [8.693, 3.921, 7.147], [8.406, 7.182, 8.184], [3.588, 9.236, 12.097], [0.491, 7.145, 8.076], [8.715, 4.794, 10.186], [7.845, 1.851, 10.025], [2.058, 3.404, 5.533], [9.74, 7.282, 9.122], [9.829, 5.994, 10.13], [7.042, 8.906, 10.09], [4.563, 2.6, 8.421], [2.469, 8.269, 11.427], [3.357, 6.522, 16.181], [7.288, 5.291, 10.634], [5.439, 8.671, 7.916], [9.996, 8.447, 11.71], [3.94, 5.146, 5.394], [1.858, 6.798, 5.803], [2.392, 5.322, 9.856], [4.308, 0.776, 6.092], [5.946, 5.896, 11.392], [1.036, 9.044, 11.783], [6.03, 9.64, 9.066], [7.02, 7.79, 6.01], [6.08, 9.906, 12.388], [4.148, 1.301, 12.056], [7.302, 1.797, 8.478], [9.76, 8.537, 10.089], [4.41, 7.724, 5.648], [0.564, 7.515, 6.48], [7.089, 8.791, 11.699], [9.622, 7.086, 5.852], [4.414, 2.258, 5.344], [3.18, 2.284, 11.154], [9.619, 1.22, 12.072], [1.221, 1.483, 8.965], [6.127, 2.892, 8.519], [3.434, 6.524, 6.13], [5.594, 4.924, 12.602], [3.928, 3.719, 7.466], [5.436, 10.142, 5.735], [4.317, 1.161, 7.684], [8.194, 6.815, 6.603], [3.628, 3.622, 5.878], [8.135, 2.38, 7.194], [2.398, 6.876, 12.244], [0.884, 2.815, 6.462], [3.536, 6.479, 7.74], [10.197, 1.593, 9.44], [1.424, 10.497, 6.541], [8.848, 4.271, 8.707], [2.868, 0.084, 5.804], [5.616, 8.594, 6.299], [0.527, 2.484, 15.347], [0.703, 9.109, 6.222], [6.509, 7.328, 12.092], [2.491, 3.321, 12.18], [4.908, 10.296, 10.04], [10.112, 3.799, 6.373], [4.069, 2.84, 9.934], [3.428, 6.432, 9.38], [1.507, 2.741, 7.978], [4.878, 6.255, 10.199], [8.579, 9.11, 12.288], [4.669, 10.333, 11.644], [2.851, 7.929, 9.888], [10.604, 6.918, 16.197], [1.494, 1.072, 19.561], [10.634, 0.647, 23.853], [8.886, 10.031, 23.566], [6.254, 8.768, 21.188], [7.134, 9.709, 25.378], [8.885, 7.307, 23.374], [8.882, 2.058, 23.367], [3.31, 4.636, 18.996], [8.084, 2.907, 14.514], [8.963, 5.834, 19.262], [5.383, 8.562, 24.955], [10.403, 3.225, 20.878], [10.069, 7.022, 12.442], [1.882, 8.563, 24.959], [1.882, 4.785, 23.569], [4.986, 7.051, 19.335], [5.383, 10.032, 23.563], [8.883, 3.309, 24.953], [8.633, 1.993, 18.916], [8.884, 4.782, 23.566], [10.581, 8.194, 18.404], [9.071, 4.883, 20.997], [3.634, 2.016, 25.322], [3.638, 7.268, 25.331], [7.757, 3.367, 20.858], [7.133, 5.896, 23.857], [4.795, 9.977, 19.286], [0.834, 9.616, 19.645], [10.805, 8.471, 21.221], [5.381, 4.784, 23.567], [7.13, 7.268, 25.326], [7.132, 2.017, 25.32], [2.544, 8.4, 19.961], [6.459, 1.814, 17.45], [5.379, 7.309, 23.371], [10.568, 5.913, 21.83], [5.381, 2.058, 23.366], [10.63, 2.015, 25.325], [1.883, 10.033, 23.566], [3.633, 0.647, 23.851], [1.88, 7.311, 23.376], [7.214, 5.369, 15.949], [9.009, 1.641, 20.925], [8.885, 8.561, 24.957], [0.745, 8.94, 16.552], [3.632, 9.709, 25.379], [1.88, 2.06, 23.369], [5.382, 3.309, 24.952], [10.635, 9.708, 25.382], [10.63, 7.266, 25.335], [1.744, 7.01, 21.224], [10.633, 5.899, 23.86], [1.842, 2.086, 21.249], [1.881, 3.311, 24.955], [7.135, 0.646, 23.851], [3.632, 5.899, 23.859], [5.322, 0.208, 21.043], [7.214, 8.392, 17.393], [4.674, 9.7, 16.67], [7.351, 0.552, 21.704], [10.783, 6.156, 18.114], [5.504, 6.969, 21.245], [6.724, 2.931, 19.079], [7.132, 4.457, 25.38], [7.257, 6.057, 21.621], [10.662, 0.77, 21.797], [2.951, 3.514, 20.556], [3.637, 6.275, 21.72], [10.632, 4.456, 25.382], [3.93, 8.575, 18.259], [3.631, 4.457, 25.382], [2.667, 3.294, 17.778], [10.12, 0.096, 17.008], [6.146, 8.732, 15.31], [1.11, 5.092, 11.547], [0.838, 4.994, 13.82], [1.138, 7.219, 14.072], [0.33, 9.277, 14.654], [9.48, 3.658, 11.093], [1.542, 5.699, 19.685], [4.814, 7.044, 16.723], [3.452, 5.311, 15.148], [2.557, 6.146, 17.576], [2.351, 3.431, 14.494], [2.194, 9.691, 17.772], [6.773, 6.343, 17.856], [4.198, 1.351, 17.321], [10.234, 4.435, 17.335], [9.426, 0.818, 14.336], [3.498, 0.729, 21.729], [5.407, 4.434, 18.687], [8.572, 8.843, 21.51], [2.588, 7.88, 15.677], [5.966, 3.788, 14.624], [7.975, 10.494, 17.659], [5.488, 1.859, 20.016], [9.421, 4.583, 15.155], [4.188, 2.414, 15.274], [0.408, 2.286, 17.734], [9.246, 10.192, 19.876], [7.645, 10.312, 15.451]]}, "run_times": ["melt and quench of 2 cells with the learned potential PET-MAD, 64 runs (174 atoms): 2,532 to 4,941 s each on 4 vCPUs (AMD EPYC, Intel Xeon).", "r²SCAN relaxation in VASP, 127 runs (174 atoms): 2,236 to 8,205 s each on 16 vCPUs (AMD EPYC, Intel Xeon).", "HSE06 single point in VASP, 4 runs (174 atoms): 1,864 to 2,504 s each on 16 vCPUs (AMD EPYC, Intel Xeon)."]}